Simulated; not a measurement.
{"formula": "ScPd", "space_group": "Cmcm", "property": "Bader charges", "method": {"name": "r²SCAN, with Bader's analysis of the density", "program": "our DFT code", "known_error": "In our tests on over 100 crystals, our DFT code's and VASP's mean charges of an element differed by 0.01 e in the median, and by about 0.3 e at most, in perchlorates, where our DFT code's match a calculation with all the electrons."}, "notes": ["A Bader charge is not an oxidation state: in a salt it's usually smaller, and in an alloy it also counts how the atoms share the space.", "Our own script averages the atoms' charges, and gives any maximum of the density on a bond between two like atoms of a non-metal or metalloid to those atoms.", "Electrons between the atoms, as in an electride, count as an atom's unless the density has a maximum there."], "values": {"mean_charges_e": {"Sc": 1.58, "Pd": -1.58}, "mean_basin_volumes_Å3": {"Sc": 11.4, "Pd": 25.8}}, "structure": {"cell": {"a": 3.36, "b": 9.853, "c": 4.489}, "sites": [["Sc", "4c", 0, 0.1374, 0.25], ["Pd", "4c", 0, 0.4107, 0.25]], "relaxed_in": "r²SCAN", "starting_structure": "a guess, made by putting other elements into another crystal's structure, and relaxing or resizing it with learned potentials"}, "ground_state": {"method": "r²SCAN", "program": "our DFT code", "energy_above_hull_meV_per_atom": 35, "magnetic_order": "none"}, "notes_on_the_results": {"notes": ["The remaining notes are on the crystal's structure and ground state.", "The crystal lies 35 meV per atom above another structure of this formula, a measured one (COD 1523179) in space group Pm-3m."]}, "run_times": {"this_property": ["Our DFT code, r²SCAN single point with Bader charges (4 atoms, 3,000 k-points): 16 s on 4 vCPUs (AMD EPYC)."]}}